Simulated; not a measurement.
{"series": "Core levels of the products of the adsorption of the hydrogen halides on bare monoclinic HfO₂(001)", "what_changes": "the halogen", "about": "These values are gathered from the members' own records, and the series may have further members that aren't given here. A pair of members is compared in the methods that have both. The methods disagree on it if two put it in opposite orders, each by more than any stated margin, and it's otherwise too close to tell if one is within that margin. Signs are counted likewise. A percentage is null where the mean size is within the margin. Agreement between methods doesn't show that they're right.", "quantities": [{"quantity": "shift of the named atom's line from the free molecule's, in eV", "methods_and_checks": ["Plane-wave PAW DFT in VASP 6.6.1, as the difference of total energies with and without a core hole, corrected on a surface for the hole's periodic images. Each functional takes the same structure, which r²SCAN+rVV10 in our DFT code relaxed, mostly from a learned potential's proposal. Each element's binding energies are tied to one measured line, so the functionals' agreement on their size shows little, and it's their changes between members that test them. The runs have a frozen core, and on our test molecules r²SCAN's 2p shifts of Al, Si, P and S were on average 6 to 7% larger than all-electron PySCF's, by up to 0.6 eV, and some metals' were off by as large a share or more. A small shift whose initial- and final-state parts nearly cancel can be off by a larger one. A member with unlike atoms of an element gives the sort that its note names. Unless the quantity names an element, that atom can be of another element from one member to the next, as the one that binds comes first. Outside metals each face has its own zero, its vacuum level, so a change of binding energy between faces includes that of their potentials, and spectra wouldn't show it as it stands. Members can differ in their site and coverage, and their own records have the known errors."], "members": [{"member": "HF", "note": "1s of F, bonded to Hf of the surface; counted from free HF's F bonded to H; its sort is unchecked against measurements", "r²SCAN": -3.82, "HSE06": -3.88, "PBEsol": -3.82}, {"member": "HCl", "note": "2p3/2 of Cl, bonded to Hf of the surface; counted from free HCl's Cl bonded to H; its sort is unchecked against measurements", "r²SCAN": -2.95, "HSE06": -2.94, "PBEsol": -2.93}, {"member": "HBr", "note": "3d5/2 of Br, bonded to Hf of the surface; counted from free HBr's Br bonded to H; its sort is unchecked against measurements", "r²SCAN": -2.65, "HSE06": -2.63, "PBEsol": -2.61}], "agreement": {"margin": 0.1, "all methods": {"on_each_member's_sign": {"agree": 3, "disagree": 0}, "on_each_pair's_order": {"agree": 3, "disagree": 0}}, "HSE06 against r²SCAN": {"on_each_member's_sign": {"agree": 3, "disagree": 0}, "on_each_pair's_order": {"agree": 3, "disagree": 0}, "mean_difference": -0.01, "mean_absolute_difference_as_percent_of_the_mean_size": 1.0, "mean_absolute_difference_in_changes_between_members_as_percent_of_their_mean_size": 6.8}, "PBEsol against r²SCAN": {"on_each_member's_sign": {"agree": 3, "disagree": 0}, "on_each_pair's_order": {"agree": 3, "disagree": 0}, "mean_difference": 0.02, "mean_absolute_difference_as_percent_of_the_mean_size": 0.6, "mean_absolute_difference_in_changes_between_members_as_percent_of_their_mean_size": 3.4}}}, {"quantity": "shift from the substrate's own line, of a surface atom that the species has changed, in eV", "methods_and_checks": ["Plane-wave PAW DFT in VASP 6.6.1, as the difference of total energies with and without a core hole, corrected on a surface for the hole's periodic images. Each functional takes the same structure, which r²SCAN+rVV10 in our DFT code relaxed, mostly from a learned potential's proposal. Each element's binding energies are tied to one measured line, so the functionals' agreement on their size shows little, and it's their changes between members that test them. The runs have a frozen core, and on our test molecules r²SCAN's 2p shifts of Al, Si, P and S were on average 6 to 7% larger than all-electron PySCF's, by up to 0.6 eV, and some metals' were off by as large a share or more. A small shift whose initial- and final-state parts nearly cancel can be off by a larger one. A member with unlike atoms of an element gives the sort that its note names. Unless the quantity names an element, that atom can be of another element from one member to the next, as the one that binds comes first. Outside metals each face has its own zero, its vacuum level, so a change of binding energy between faces includes that of their potentials, and spectra wouldn't show it as it stands. Members can differ in their site and coverage, and their own records have the known errors."], "members": [{"member": "HF", "note": "4f7/2 of surface Hf bonded to 4 O, and to F of the species; its sort is unchecked against measurements", "r²SCAN": 0.0, "HSE06": 0.01, "PBEsol": 0.03}, {"member": "HCl", "note": "4f7/2 of surface Hf bonded to 4 O, and to Cl of the species; its sort is unchecked against measurements", "r²SCAN": -0.04, "HSE06": -0.04, "PBEsol": -0.01}, {"member": "HBr", "note": "4f7/2 of surface Hf bonded to 4 O, and to Br of the species; its sort is unchecked against measurements", "r²SCAN": -0.07, "HSE06": -0.07, "PBEsol": -0.04}], "agreement": {"margin": 0.1, "all methods": {"on_each_member's_sign": {"agree": 0, "disagree": 0, "too_close_to_tell": 3}, "on_each_pair's_order": {"agree": 0, "disagree": 0, "too_close_to_tell": 3}}, "HSE06 against r²SCAN": {"on_each_member's_sign": {"agree": 0, "disagree": 0, "too_close_to_tell": 3}, "on_each_pair's_order": {"agree": 0, "disagree": 0, "too_close_to_tell": 3}, "mean_difference": 0.00333, "mean_absolute_difference_as_percent_of_the_mean_size": null, "mean_absolute_difference_in_changes_between_members_as_percent_of_their_mean_size": null}, "PBEsol against r²SCAN": {"on_each_member's_sign": {"agree": 0, "disagree": 0, "too_close_to_tell": 3}, "on_each_pair's_order": {"agree": 0, "disagree": 0, "too_close_to_tell": 3}, "mean_difference": 0.03, "mean_absolute_difference_as_percent_of_the_mean_size": null, "mean_absolute_difference_in_changes_between_members_as_percent_of_their_mean_size": null}}}]}